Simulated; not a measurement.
{"formula": "FePO4", "space_group": "Pnma", "property": "relaxed structure and formation energy", "method": {"name": "r²SCAN+U (U = 2.5 eV on Fe)", "program": "dft", "known_error": "On oxides and halides with a U in our tests, it missed measured formation enthalpies by 0.03 eV per atom and volumes by 1% on average. Its competing phases and elements may have used one too. Put on one zero, their energies agreed within 0.13 meV per atom in nine of ten, but about one magnetic run in fifty ended in another state."}, "notes": ["A learned potential took the relaxation's first steps, and DFT finished it. No distortion of lower symmetry was looked for, except any that an order of spins or orbitals brings, so the crystal may be unstable against one.", "The hull is built from a list of measured and predicted phases of these elements, in the same method. Most of those were relaxed by a learned potential and then loosely by DFT, which in a few left the potential's cell as it was.", "The energies of the metals with a U, and of O₂, F₂ and Cl₂, each have a shift that is fitted to measured formation enthalpies.", "A label such as O1 counts that element's sites, in the structure's order.", "The formation energy is relative to Fe's fitted energy, black P (measured enthalpies usually start from red P or else from white P, which lies higher) and O₂'s fitted energy.", "In our tests on oxides, the gap in r²SCAN with a U missed measured ones by 0.5 eV on average, and was about as often too wide as too narrow.", "r²SCAN+U can choose the wrong magnetic order, or give one to a crystal that really has none."], "values": {"formation_energy_eV_per_atom": -2.194, "energy_above_hull_meV_per_atom": 0, "band_gap_eV": 2.75, "gap_is_direct": false, "least_direct_gap_eV": 2.77, "density_g_per_cm3": 3.64, "volume_Å3_per_atom": 11.47, "magnetic_order": "antiferromagnetic", "kind_of_order_is_decided_in_this_method": true, "net_moment_μB_per_formula_unit": 0.0, "dimensions_of_bonding": 3, "is_polar": false, "nearest_neighbours_Å": {"P–O": 1.51, "Fe–O": 1.92}, "neighbours": {"Fe": "6 O at 1.92 to 2.14 Å [FeO₆ octahedron, uneven bonds, angles 68 to 114°]", "P": "4 O (2 at 1.51 and 2 at 1.57 Å)", "O1": "1 P at 1.51 Å and 1 Fe at 1.94 Å (P–O–Fe 138°)", "O2": "1 P at 1.51 Å and 1 Fe at 1.92 Å (P–O–Fe 136°)", "O3": "1 P at 1.57 Å and 2 Fe at 2.04 and 2.14 Å"}, "shortest_distances_of_other_pairs_Å": {"Fe–Fe": 3.8}, "lowest_mixture_of_other_formulas": [{"formula": "Fe4(P2O7)3", "space_group": "P2_1/c", "share_of_atoms": 0.646, "formation_energy_eV_per_atom": -2.243, "structure_is_from": "the Materials Project"}, {"formula": "Fe4O3(PO4)2", "space_group": "P-1", "share_of_atoms": 0.354, "formation_energy_eV_per_atom": -2.043, "structure_is_by_analogy": true}], "energy_above_that_mixture_meV_per_atom": -22}, "measured": ["Measured at an unlisted temperature: a = 9.814 Å, b = 5.789 Å and c = 4.782 Å (Andersson, Solid State Ionics 130, 41, 2000; COD 1525576). The relaxed volume is 1.4% larger. In the measured cell, the relaxed fractional coordinates put every atom within 0.05 Å of its measured place.", "The measured magnetic order is antiferromagnetic, at 2 K, by neutron diffraction, on a powder (Rousse et al., Chemistry of Materials, 2003).", "The measured ordered moment of its Fe atoms is 4.15 μB, at 2 K, by neutron diffraction, on a powder (Rousse et al., Chemistry of Materials, 2003).", "The measured Néel temperature is 125 K, by neutron diffraction, on a powder (Rousse et al., Chemistry of Materials, 2003).", "The measured direction of the moments is mostly along the 9.8 Å axis, with a small component along the 5.8 Å axis, at 2 K, by neutron diffraction, on a powder (Rousse et al., Chemistry of Materials, 2003).", "The measured isomer shift of its Fe atoms is 0.45 mm/s, against α-iron, at room temperature, by Mössbauer spectroscopy, on an electrode of delithiated LiFePO₄ (quoted by Lippens et al., Mössbauer Spectroscopy: Applications in Chemistry and Materials Science, 2023).", "The measured quadrupole splitting of its Fe atoms is 1.52 mm/s, at room temperature, by Mössbauer spectroscopy, on an electrode of delithiated LiFePO₄ (quoted by Lippens et al., Mössbauer Spectroscopy: Applications in Chemistry and Materials Science, 2023).", "A real order can be non-collinear, or repeat over a longer distance than any of the few arrangements that are calculated.", "An ordered moment that is measured by neutrons includes the orbital part, and in an antiferromagnet is lowered by zero-point fluctuations of the spins, while a calculated one is the spin within a sphere.", "Measured: density 3.75 g/cm³ (η, crystal structure).", "Measured: density 3.69 g/cm³ (η, crystal structure).", "Measured: formation enthalpy -299.6 kcal/mol (heterosite).", "Measured: volume 11.32 Å³/atom (diffraction)."], "structure": {"cell": {"a": 9.852, "b": 5.815, "c": 4.807}, "sites": [["Fe", "4c", 0.2258, 0.25, 0.0437], ["P", "4c", 0.4055, 0.25, 0.5964], ["O", "4c", 0.0561, 0.25, 0.8407], ["O", "4c", 0.3811, 0.25, 0.2858], ["O", "8d", 0.1692, 0.5452, 0.2435]], "relaxed_in": "r²SCAN+U (U = 2.5 eV on Fe)", "before_relaxation": {"source": "a measured one from the Crystallography Open Database", "space_group": "Pnma", "cell": {"a": 9.814, "b": 5.789, "c": 4.782}, "sites": [["Fe", "4c", 0.2247, 0.25, 0.0496], ["P", "4c", 0.407, 0.25, 0.6011], ["O", "4c", 0.055, 0.25, 0.8489], ["O", "4c", 0.3847, 0.25, 0.2893], ["O", "8d", 0.1649, 0.5465, 0.248]]}}, "notes_on_the_results": {"notes": ["Through its 6 O, Fe shares an edge with 1 P, and corners with 4 Fe (Fe–O–Fe 131°) and 4 P. Through its 4 O, P shares an edge with 1 Fe, and corners with 4 Fe.", "Another structure of this formula, one from the Materials Project in space group P-1, lies 3 meV per atom below the crystal, which counts as a tie, and its volume is about 14% larger.", "The relaxed crystal is itself among the listed phases, one from the Materials Project, and the Materials Project or the COD lists a sample in its space group.", "Occupations of the d shells' natural orbitals, out of 1 for each spin, with U = 2.5 eV on Fe: Fe, majority 1.00 × 2, 0.99 × 3 and minority 0.23, 0.20, 0.10 × 2, 0.09.", "The band gap is indirect, from the zone-boundary point k = (0, 0.5, 0) to the zone-boundary point k = (0, 0, 0.5). The least direct gap lies at the zone-boundary point k = (0, 0.5, 0). Here k is in the reciprocal axes of the conventional cell."]}, "run_times": {"relaxation_and_ground_state": ["r²SCAN+U single point, 9 runs (24 atoms): from 8 s (36 k-points, light settings) to 20 s (36 k-points, spin-polarised, light settings) on 4 vCPUs (AMD EPYC), summing to 2.2 min.", "r²SCAN+U single point, 10 runs (spin-polarised): from 9 s (48 atoms, 16 k-points, light settings) to 29 s (24 atoms, 144 k-points) on 16 vCPUs (AMD EPYC), summing to 2.1 min.", "r²SCAN+U relaxation, 2 runs (24 atoms, 36 k-points, spin-polarised): 15 s (7 steps) and 19 s (6 steps) on 16 vCPUs (AMD EPYC).", "r²SCAN+U single point with band energies, 3 runs (24 atoms, 144 k-points, spin-polarised): from 25 s (bands at 31 k-points) to 48 s (bands at 72 k-points) on 16 vCPUs (AMD EPYC), summing to 1.7 min.", "Together these used 79 vCPU-minutes."]}}